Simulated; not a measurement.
{"formula": "InGaSn5", "space_group": "P4/mmm", "property": "optical response and colour of a metal", "method": {"name": "r²SCAN", "program": "dft", "known_error": "In our tests on 21 metals, its reflectance near 633 nm missed the measured one by 4 percentage points in the median, but by 19 to 28 in copper, TiN and AuAl₂, and in an earlier test by 38 in VN."}, "notes": ["The spectrum is that of independent particles, without local fields or spin–orbit coupling. The free electrons' damping isn't calculated, but taken as 0.1 eV. The transitions between bands are smeared by 0.1 eV, and their lifetimes, which would smooth peaks and dips, are left out.", "A reflectance is a flat surface's at normal incidence, and the colour is that of its mirror reflection in daylight. They and ε are means over polarisations. The film is free-standing and has that mean ε, and the sunlight is AM1.5G. The sphere is far smaller than the wavelength, and a value for a range is a mean over photon energy.", "The lowest plasmon is taken as the first energy at which ε₁ rises through zero with an ε₂ under 2, or under 5 if that zero is sharp. The strongest peak of energy loss can lie far higher. Over 8 eV ε₁ often grazes zero, so the plasmon can be many eV wide, and another zero could have counted. Its energy hasn't been tested against measurement.", "The remaining notes are on the crystal's structure and ground state.", "r²SCAN puts grey tin, the reference for Sn, about 0.1 eV per atom too far below white tin, the metal (against the real difference in Mehl et al., arXiv:2010.07168). So a metal's formation energy can be about 0.1 eV too high for each Sn atom, as our fit to measured intermetallics also finds, with a wide scatter. That changes its energy above the hull only where elemental Sn is a competing phase."], "structure": {"cell": {"a": 4.715, "c": 8.438}, "sites": [["In", "1a", 0, 0, 0], ["Ga", "1b", 0, 0, 0.5], ["Sn", "1c", 0.5, 0.5, 0], ["Sn", "4i", 0, 0.5, 0.2874]], "relaxed_in": "r²SCAN", "starting_structure": "a calculated one from the Alexandria database"}, "values": {"unscreened_plasma_energy_of_free_electrons_eV": 7.49, "least_unscreened_plasma_energy_over_polarisations_eV": 7.32, "polarisation_of_plasmon_and_onset": "none, as they are those of the mean ε", "lowest_plasmon_eV": 12.9, "interband_onset_eV": null, "reflectance_percent": {"450 nm": 84, "550 nm": 84, "633 nm": 85, "650 nm": 85}, "permittivity_at_633_nm": {"ε1": -41, "ε2": 27}, "interband_ε2": {"0.5 eV": 218, "0.75 eV": 112, "1 eV": 78, "1.25 eV": 57, "1.5 eV": 50, "2 eV": 25, "3 eV": 8.6, "5 eV": 1.7}, "plasmonic_quality_−ε1/ε2_at_633_nm": 1.5, "colour_CIELAB": {"L*": 94, "a*": 0, "b*": 0, "C*": 1}, "sunlight_absorbed_by_an_opaque_piece_percent": 15, "daylight_through_a_10_nm_film_percent": 11, "width_of_hyperbolic_range_eV": 0.0, "absorption_of_a_small_sphere_in_water_um2_per_um3": {"400 to 700 nm": 4.8, "700 to 1350 nm": 1.4}, "mean_interband_ε2_from_800_to_2500_nm": 92}, "ground_state": {"method": "r²SCAN", "program": "dft", "energy_above_hull_meV_per_atom": 192, "magnetic_order": "none"}, "notes_on_the_results": {"notes": ["The free electrons' plasma energy is 7.49 eV (7.3 across c and 7.8 along c). With the transitions between bands, the lowest plasmon lies at 12.90 eV, where the mean ε₁ rises through zero and ε₂, with the free electrons' part, is 0.14.", "The mean ε₂ of the transitions between bands is already over 1 at 0.3 eV, the lowest energy that is looked at, so no onset is given. A clear window, in which it stays under 1 just above the plasmon, is looked for only where the plasmon lies under 5 eV.", "The absorption of a small sphere of it in water has no strong, clear peak between 0.5 and 5 eV, but rises to 57 μm² per μm³ by 5 eV. The sphere's plasmon needs ε₁ near −3.5 and a small ε₂."]}, "run_times": {"this_property": ["r²SCAN single point with independent-particle optics (7 atoms, 405 k-points, 102 bands, k·p interpolation between the k-points): 91 s on 4 vCPUs (Intel Xeon)."]}}